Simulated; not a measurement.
{"material": "NbCr₂ on InP(001)", "family": "metallic compounds on III–V and II–VI semiconductors", "design": {"semiconductor": "InP", "face": "(001)", "contact": "NbCr2"}, "name": "NbCr₂ on InP(001)", "semiconductor": "InP", "semiconductor_face": "(001)", "contact": "NbCr2", "contact_structure": "relaxed from COD 1524739", "contact_space_group": "Fd-3m", "spin": "none, so any magnetic order is left out", "terminating_element": null, "segregated_element": null, "method": "Periodic cells of alternating semiconductor and contact, each with two interfaces and its own orientation of the contact, which takes the strain. The learned potential PET-MAD chose each cell's endings and arrangement. Our DFT code then relaxed all but the semiconductor's middle in r²SCAN (PAW, 480 eV). A barrier joins r²SCAN's Fermi level to the bulk's HSE06 band edges through the electrostatic potential in that middle, with spin–orbit coupling in the valence edge. It and the interface energy are means of the cell's two interfaces. The interface energy is against the bulk semiconductor and the strained contact, whose strain energy is the learned potential's, at the chemical potentials given, which are in the middle of any range that is left free, and against the pure element for any added atoms. That with no reservoir has each cell at the potentials that favour it least, of those that the two crystals allow. A relaxation has settled once its forces are under 0.12 eV/Å and the next step promises under 0.03 eV, or once they are under 0.35 eV/Å and two steps have gained under 0.03 eV.", "check_against_measurements": {"summary": "This method failed its comparison with measurements on such contacts. Against 47 published barriers of cleanly laid contacts on III–V crystals, nearly all pure metals and two on an antimony-covered face, it was 0.30 eV off (root mean square), and 0.19 eV too low on average. The difference between two contacts on one crystal was 0.22 eV off, which is worse than the 0.17 eV of predicting none, though the difference between two semiconductors under one metal did beat that. These compounds, the ordered alloys and interface energies are unchecked. So these values are this method's, and aren't known to be a real contact's.", "properties": {}}, "notes": ["every interface is clean and at 0 K; the search lets the outer 3 to 4 Å of each crystal mix, which for a reactive metal can take up most or all of the contact, as that may be only 11 Å thick", "the search is short and can miss the lowest arrangement, and the barriers have no image lowering or band bending", "the k-mesh is shifted to leave out the zone's centre, so states at a band's very edge aren't sampled; a negative barrier means that the Fermi level lies in the band, and its size is rough", "VASP supplied the band edges' small steps from the k-mesh to the true extrema, and the spin–orbit shift"], "caution": "Some of these results are doubtful; see the notes after them.", "electron_barrier_eV": 0.44, "hole_barrier_eV": 0.89, "hse06_band_gap_eV": 1.34, "interface_energy_J_per_m2": 0.14, "interface_energy_with_no_reservoir_J_per_m2": 0.36, "values_are": "means over the cells", "cells_without_a_result": 0, "barrier_standard_error_eV": 0.17, "barrier_standard_error_is": "from these cells' scatter", "chemical_potentials_against_the_elements_eV": {"In": -0.38, "P": -0.38, "Nb": -0.04, "Cr": -0.02}, "cells": [{"contact_face": "(110)", "contact_strains_percent": [4.6, -1.4], "area_angstrom2": 104.6, "formula": "Cr64In48Nb38P56", "electron_barrier_eV": 0.27, "hole_barrier_eV": 1.07, "interface_energy_J_per_m2": 0.0, "rough_electron_barriers_at_the_semiconductors_upper_and_lower_faces_from_the_field_in_its_middle_eV": [0.15, 0.39], "k_mesh": [4, 2, 1], "largest_force_eV_per_angstrom": 0.087, "relaxation_settled": true, "thickest_mixed_layer_angstrom": 1.7, "contact_atoms": 102, "contact_atoms_over_3.6_angstrom_from_the_semiconductors": 62, "structure_from_the_learned_potential": {"lattice_angstrom": [[8.349, 0.0, 0.0], [0.0, 12.523, 0.0], [0.045, -5.824, 38.411]], "species": ["Cr", "Cr", "Cr", "Cr", "Cr", "Cr", "Nb", "Nb", "Nb", "Nb", "Nb", "Nb", "Cr", "Cr", "Cr", "Cr", "Cr", "Cr", "Nb", "Nb", "Nb", "Cr", "Cr", "Cr", "Nb", "Nb", "Cr", "Cr", "Nb", "Cr", "P", "P", "P", "P", "P", "P", "P", "Nb", "In", "In", "In", "In", "In", "In", "P", "P", "P", "P", "P", "P", "In", "In", "In", "In", "In", "In", "P", "P", "P", "P", "P", "P", "In", "In", "In", "In", "In", "In", "P", "P", "P", "P", "P", "P", "In", "In", "In", "In", "In", "In", "P", "P", "P", "P", "P", "P", "In", "In", "In", "In", "In", "In", "P", "P", "P", "P", "P", "P", "In", "In", "In", "In", "In", "In", "P", "P", "P", "P", "P", "P", "In", "In", "In", "In", "In", "In", "P", "P", "P", "P", "P", "P", "In", "In", "In", "In", "In", "In", "Nb", "P", "P", "P", "P", "P", "Cr", "Cr", "Cr", "Cr", "Nb", "Nb", "Nb", "Nb", "Nb", "Nb", "P", "P", "Cr", "Cr", "Cr", "Cr", "Cr", "Cr", "Nb", "Nb", "Nb", "Cr", "Nb", "Cr", "Cr", "Nb", "Cr", "Cr", "Cr", "Nb", "Cr", "Cr", "Cr", "Cr", "Cr", "Cr", "Nb", "Nb", "Nb", "Cr", "Cr", "Cr", "Nb", "Nb", "Nb", "Cr", "Cr", "Cr", "Cr", "Cr", "Cr", "Cr", "Cr", "Cr", "Nb", "Nb", "Nb", "Cr", "Cr", "Cr", "Nb", "Nb", "Nb", "Cr", "Cr", "Cr", "Cr", "Cr", "Cr", "Cr", "Cr", "Cr"], "cartesian_positions_angstrom": [[2.802, 12.311, -15.664], [4.191, 10.219, -15.651], [5.577, 8.125, -15.636], [6.976, 6.046, -15.607], [1.394, 1.894, -15.607], [0.022, 3.97, -15.574], [4.201, 2.406, -15.589], [1.402, 9.702, -15.574], [6.985, 10.761, -15.57], [4.197, 5.527, -15.552], [1.408, 6.581, -15.55], [6.999, 1.365, -15.54], [7.672, 8.16, -14.565], [4.898, 12.314, -14.555], [0.694, 12.309, -14.552], [6.29, 3.944, -14.514], [3.486, 8.142, -14.514], [2.098, 3.984, -14.494], [5.605, 9.696, -13.227], [2.842, 1.302, -13.218], [2.764, 10.733, -13.21], [4.177, 3.872, -13.166], [1.403, 8.187, -13.1], [7.01, 12.276, -13.105], [0.023, 5.63, -13.077], [5.502, 6.553, -13.078], [5.646, 1.767, -13.046], [2.798, 6.159, -12.999], [8.342, 2.385, -12.973], [0.024, 10.242, -12.879], [7.492, 8.081, -12.358], [0.882, 12.448, -12.339], [4.774, 12.054, -12.327], [6.375, 4.163, -12.308], [1.949, 4.049, -12.281], [3.649, 8.316, -12.256], [4.168, 2.332, -11.317], [4.108, 4.749, -10.836], [1.453, 6.391, -10.466], [6.8, 10.538, -10.479], [1.618, 10.197, -10.458], [6.781, 1.887, -10.399], [1.586, 1.963, -10.24], [6.731, 6.328, -10.229], [2.179, 4.209, -8.94], [6.16, 4.097, -8.937], [6.324, 8.486, -8.879], [2.022, 12.33, -8.887], [2.014, 8.289, -8.821], [6.332, 12.452, -8.825], [4.152, 12.465, -7.466], [4.166, 4.141, -7.308], [4.188, 8.354, -7.456], [0.026, 12.511, -7.313], [-0.01, 4.247, -7.453], [-0.024, 8.395, -7.309], [4.172, 2.014, -5.926], [4.18, 6.28, -5.925], [4.173, 10.413, -5.923], [0.009, 2.143, -5.944], [-0.006, 6.269, -5.906], [0.002, 10.452, -5.839], [6.262, 10.436, -4.428], [6.262, 2.087, -4.428], [6.262, 6.262, -4.428], [2.087, 10.436, -4.428], [2.087, 2.087, -4.428], [2.087, 6.262, -4.428], [6.262, 0.0, -2.952], [6.262, 4.174, -2.952], [6.262, 8.349, -2.952], [2.087, 0.0, -2.952], [2.087, 4.174, -2.952], [2.087, 8.349, -2.952], [0.0, 8.349, -1.476], [0.0, 12.524, -1.476], [0.0, 4.174, -1.476], [4.174, 8.349, -1.476], [4.174, 12.524, -1.476], [4.174, 4.174, -1.476], [0.0, 10.436, 0.0], [0.0, 2.087, 0.0], [0.0, 6.262, 0.0], [4.174, 10.436, 0.0], [4.174, 2.087, 0.0], [4.174, 6.262, 0.0], [2.087, 6.262, 1.476], [2.087, 10.436, 1.476], [2.087, 2.087, 1.476], [6.262, 6.262, 1.476], [6.262, 10.436, 1.476], [6.262, 2.087, 1.476], [2.087, 8.349, 2.952], [2.087, 0.0, 2.952], [2.087, 4.174, 2.952], [6.262, 8.349, 2.952], [6.262, 0.0, 2.952], [6.262, 4.174, 2.952], [4.174, 4.174, 4.428], [4.174, 8.349, 4.428], [4.174, 12.524, 4.428], [0.0, 4.174, 4.428], [0.0, 8.349, 4.428], [0.0, 0.0, 4.428], [4.159, 6.27, 5.927], [4.157, 10.438, 5.903], [4.177, 2.071, 5.944], [-0.027, 6.263, 5.906], [0.002, 10.44, 5.894], [0.057, 2.08, 5.924], [6.307, 2.112, 7.351], [6.252, 6.338, 7.393], [6.255, 10.453, 7.34], [2.108, 1.994, 7.468], [2.049, 6.267, 7.374], [2.075, 10.406, 7.377], [2.101, 4.16, 8.843], [6.341, 0.031, 8.816], [6.181, 4.211, 8.835], [6.291, 8.418, 8.875], [2.037, 8.348, 8.903], [2.096, 12.378, 9.022], [8.301, 4.165, 10.218], [4.183, 8.593, 10.323], [4.33, 0.094, 10.372], [4.137, 4.279, 10.42], [8.344, 8.679, 10.485], [8.246, 12.211, 10.504], [2.278, 10.705, 11.62], [8.1, 2.175, 11.975], [0.503, 6.152, 11.99], [3.23, 2.216, 12.096], [5.018, 6.562, 12.222], [6.143, 10.612, 12.265], [0.115, 10.572, 12.824], [4.182, 4.333, 13.044], [2.732, 6.451, 13.062], [7.003, 0.325, 13.086], [1.443, 3.846, 13.088], [1.454, 0.695, 13.1], [7.071, 8.001, 13.122], [4.273, 9.08, 13.166], [4.328, 12.329, 13.176], [6.867, 4.87, 13.188], [1.616, 8.673, 13.346], [5.629, 2.388, 13.496], [0.76, 6.528, 14.274], [2.216, 10.714, 14.297], [7.748, 2.342, 14.303], [3.519, 2.329, 14.386], [4.912, 6.475, 14.472], [6.384, 10.657, 14.474], [0.081, 12.209, 15.454], [0.094, 9.123, 15.469], [2.813, 4.95, 15.497], [0.063, 4.397, 15.519], [2.863, 8.038, 15.548], [7.039, 6.48, 15.543], [4.253, 10.688, 15.551], [5.656, 0.779, 15.576], [1.44, 2.313, 15.547], [5.656, 8.572, 15.563], [2.85, 0.254, 15.555], [5.619, 3.895, 15.61], [7.731, 2.306, 16.778], [2.17, 10.684, 16.734], [4.932, 6.493, 16.8], [3.53, 2.326, 16.803], [6.349, 10.668, 16.796], [0.754, 6.484, 16.749], [7.03, 4.942, 17.969], [1.455, 0.751, 17.956], [4.236, 9.116, 17.963], [4.224, 4.409, 17.966], [7.044, 0.224, 17.954], [1.458, 8.588, 17.944], [1.452, 3.873, 17.955], [4.25, 12.224, 17.975], [7.049, 8.058, 17.949], [5.642, 2.315, 17.982], [0.095, 10.664, 17.938], [2.832, 6.494, 17.953], [3.541, 2.311, 19.179], [6.341, 10.668, 19.17], [0.763, 6.496, 19.168], [7.726, 2.311, 19.18], [2.158, 10.669, 19.171], [4.939, 6.494, 19.17], [2.836, 4.93, 20.364], [5.628, 0.749, 20.381], [0.066, 9.111, 20.38], [0.066, 4.405, 20.377], [2.847, 0.223, 20.396], [5.642, 8.585, 20.382], [5.647, 3.876, 20.374], [0.081, 12.224, 20.382], [2.857, 8.058, 20.37], [1.461, 2.312, 20.387], [4.242, 10.666, 20.391], [7.032, 6.498, 20.387], [7.727, 2.314, 21.548], [2.154, 10.666, 21.57], [4.951, 6.494, 21.54], [3.535, 2.31, 21.553], [6.333, 10.66, 21.56], [0.755, 6.492, 21.545]]}, "structure_relaxed_in_r2scan": {"lattice_angstrom": [[8.349, 0.0, 0.0], [0.0, 12.523, 0.0], [0.031, -5.833, 38.387]], "species": ["Cr", "Cr", "Cr", "Cr", "Cr", "Cr", "Nb", "Nb", "Nb", "Nb", "Nb", "Nb", "Cr", "Cr", "Cr", "Cr", "Cr", "Cr", "Nb", "Nb", "Nb", "Cr", "Cr", "Cr", "Nb", "Nb", "Cr", "Cr", "Nb", "Cr", "P", "P", "P", "P", "P", "P", "P", "Nb", "In", "In", "In", "In", "In", "In", "P", "P", "P", "P", "P", "P", "In", "In", "In", "In", "In", "In", "P", "P", "P", "P", "P", "P", "In", "In", "In", "In", "In", "In", "P", "P", "P", "P", "P", "P", "In", "In", "In", "In", "In", "In", "P", "P", "P", "P", "P", "P", "In", "In", "In", "In", "In", "In", "P", "P", "P", "P", "P", "P", "In", "In", "In", "In", "In", "In", "P", "P", "P", "P", "P", "P", "In", "In", "In", "In", "In", "In", "P", "P", "P", "P", "P", "P", "In", "In", "In", "In", "In", "In", "Nb", "P", "P", "P", "P", "P", "Cr", "Cr", "Cr", "Cr", "Nb", "Nb", "Nb", "Nb", "Nb", "Nb", "P", "P", "Cr", "Cr", "Cr", "Cr", "Cr", "Cr", "Nb", "Nb", "Nb", "Cr", "Nb", "Cr", "Cr", "Nb", "Cr", "Cr", "Cr", "Nb", "Cr", "Cr", "Cr", "Cr", "Cr", "Cr", "Nb", "Nb", "Nb", "Cr", "Cr", "Cr", "Nb", "Nb", "Nb", "Cr", "Cr", "Cr", "Cr", "Cr", "Cr", "Cr", "Cr", "Cr", "Nb", "Nb", "Nb", "Cr", "Cr", "Cr", "Nb", "Nb", "Nb", "Cr", "Cr", "Cr", "Cr", "Cr", "Cr", "Cr", "Cr", "Cr"], "cartesian_positions_angstrom": [[2.822, 12.31, -15.654], [4.199, 10.23, -15.626], [5.574, 8.133, -15.638], [6.982, 6.056, -15.593], [1.382, 1.903, -15.595], [0.013, 3.987, -15.547], [4.209, 2.438, -15.633], [1.386, 9.704, -15.581], [7.002, 10.779, -15.577], [4.188, 5.557, -15.578], [1.412, 6.587, -15.547], [6.987, 1.365, -15.537], [7.685, 8.209, -14.598], [4.882, 12.362, -14.542], [0.679, 12.284, -14.587], [6.277, 3.907, -14.523], [3.5, 8.125, -14.534], [2.085, 3.99, -14.517], [5.611, 9.744, -13.258], [2.834, 1.298, -13.307], [2.744, 10.676, -13.218], [4.175, 3.893, -13.178], [1.424, 8.148, -13.11], [6.976, 12.292, -13.099], [0.03, 5.682, -13.074], [5.486, 6.533, -13.101], [5.631, 1.751, -13.042], [2.827, 6.154, -12.977], [8.307, 2.359, -12.929], [0.025, 10.257, -12.796], [7.481, 8.079, -12.393], [0.876, 12.473, -12.371], [4.73, 12.035, -12.289], [6.389, 4.176, -12.295], [1.933, 4.053, -12.278], [3.676, 8.341, -12.262], [4.145, 2.323, -11.355], [4.114, 4.745, -10.865], [1.453, 6.372, -10.462], [6.795, 10.516, -10.466], [1.597, 10.218, -10.43], [6.752, 1.904, -10.379], [1.569, 1.984, -10.252], [6.732, 6.336, -10.273], [2.146, 4.214, -8.926], [6.196, 4.098, -8.928], [6.302, 8.459, -8.889], [2.05, 12.358, -8.91], [2.023, 8.282, -8.829], [6.337, 12.448, -8.827], [4.161, 12.466, -7.462], [4.174, 4.137, -7.324], [4.188, 8.341, -7.449], [0.046, 12.509, -7.33], [-0.013, 4.25, -7.426], [-0.029, 8.398, -7.332], [4.17, 2.017, -5.918], [4.181, 6.269, -5.916], [4.172, 10.41, -5.921], [0.008, 2.134, -5.932], [-0.008, 6.285, -5.893], [0.003, 10.452, -5.844], [6.262, 10.436, -4.428], [6.262, 2.087, -4.428], [6.262, 6.262, -4.428], [2.087, 10.436, -4.428], [2.087, 2.087, -4.428], [2.087, 6.262, -4.428], [6.262, 0.0, -2.952], [6.262, 4.174, -2.952], [6.262, 8.349, -2.952], [2.087, 0.0, -2.952], [2.087, 4.174, -2.952], [2.087, 8.349, -2.952], [0.0, 8.349, -1.476], [0.0, 12.524, -1.476], [0.0, 4.174, -1.476], [4.174, 8.349, -1.476], [4.174, 12.524, -1.476], [4.174, 4.174, -1.476], [0.0, 10.436, 0.0], [0.0, 2.087, 0.0], [0.0, 6.262, 0.0], [4.174, 10.436, 0.0], [4.174, 2.087, 0.0], [4.174, 6.262, 0.0], [2.087, 6.262, 1.476], [2.087, 10.436, 1.476], [2.087, 2.087, 1.476], [6.262, 6.262, 1.476], [6.262, 10.436, 1.476], [6.262, 2.087, 1.476], [2.087, 8.349, 2.952], [2.087, 0.0, 2.952], [2.087, 4.174, 2.952], [6.262, 8.349, 2.952], [6.262, 0.0, 2.952], [6.262, 4.174, 2.952], [4.174, 4.174, 4.428], [4.174, 8.349, 4.428], [4.174, 12.524, 4.428], [0.0, 4.174, 4.428], [0.0, 8.349, 4.428], [0.0, 0.0, 4.428], [4.149, 6.273, 5.923], [4.194, 10.438, 5.906], [4.181, 2.074, 5.933], [-0.018, 6.265, 5.902], [0.025, 10.441, 5.904], [0.038, 2.084, 5.912], [6.3, 2.1, 7.37], [6.25, 6.328, 7.38], [6.284, 10.46, 7.376], [2.101, 2.018, 7.437], [2.049, 6.276, 7.396], [2.113, 10.414, 7.385], [2.05, 4.159, 8.851], [6.376, 0.032, 8.878], [6.171, 4.215, 8.838], [6.337, 8.398, 8.884], [2.08, 8.361, 8.928], [2.125, 12.427, 8.978], [8.266, 4.169, 10.262], [4.252, 8.591, 10.344], [4.321, 0.12, 10.389], [4.098, 4.29, 10.395], [8.381, 8.675, 10.506], [8.336, 12.21, 10.533], [2.327, 10.665, 11.676], [8.137, 2.153, 11.944], [0.491, 6.149, 11.983], [3.258, 2.205, 12.062], [5.018, 6.569, 12.217], [6.131, 10.617, 12.292], [0.11, 10.56, 12.816], [4.192, 4.339, 13.007], [2.699, 6.418, 13.113], [6.964, 0.321, 13.112], [1.478, 3.837, 13.107], [1.451, 0.683, 13.129], [7.072, 8.026, 13.168], [4.248, 9.073, 13.193], [4.322, 12.297, 13.216], [6.862, 4.869, 13.228], [1.596, 8.674, 13.33], [5.597, 2.376, 13.412], [0.798, 6.546, 14.279], [2.187, 10.7, 14.315], [7.716, 2.308, 14.29], [3.494, 2.314, 14.404], [4.914, 6.482, 14.495], [6.372, 10.657, 14.501], [0.042, 12.188, 15.453], [0.103, 9.118, 15.494], [2.824, 4.963, 15.484], [0.058, 4.386, 15.475], [2.833, 8.049, 15.564], [7.04, 6.452, 15.549], [4.234, 10.686, 15.563], [5.638, 0.779, 15.553], [1.41, 2.308, 15.53], [5.66, 8.573, 15.542], [2.817, 0.246, 15.545], [5.584, 3.856, 15.587], [7.696, 2.296, 16.752], [2.147, 10.694, 16.722], [4.914, 6.496, 16.77], [3.508, 2.332, 16.784], [6.338, 10.666, 16.776], [0.743, 6.465, 16.713], [7.006, 4.944, 17.939], [1.424, 0.74, 17.925], [4.227, 9.112, 17.94], [4.206, 4.414, 17.959], [7.026, 0.212, 17.948], [1.448, 8.583, 17.952], [1.425, 3.873, 17.918], [4.241, 12.241, 17.949], [7.045, 8.069, 17.928], [5.621, 2.322, 17.971], [0.098, 10.656, 17.952], [2.808, 6.49, 17.957], [3.52, 2.311, 19.156], [6.334, 10.668, 19.169], [0.751, 6.492, 19.16], [7.705, 2.303, 19.158], [2.154, 10.67, 19.172], [4.936, 6.498, 19.147], [2.825, 4.907, 20.346], [5.611, 0.751, 20.364], [0.068, 9.098, 20.392], [0.054, 4.401, 20.352], [2.832, 0.226, 20.362], [5.645, 8.583, 20.355], [5.639, 3.897, 20.355], [0.072, 12.23, 20.384], [2.864, 8.051, 20.355], [1.441, 2.314, 20.351], [4.232, 10.672, 20.351], [7.029, 6.495, 20.35], [7.706, 2.312, 21.54], [2.149, 10.661, 21.575], [4.951, 6.482, 21.537], [3.514, 2.321, 21.546], [6.326, 10.668, 21.556], [0.757, 6.496, 21.546]]}}, {"contact_face": "(111)", "contact_strains_percent": [2.5, -1.4], "area_angstrom2": 104.6, "formula": "Cr62In48Nb38P54", "electron_barrier_eV": 0.62, "hole_barrier_eV": 0.72, "interface_energy_J_per_m2": 0.28, "rough_electron_barriers_at_the_semiconductors_upper_and_lower_faces_from_the_field_in_its_middle_eV": [0.35, 0.89], "k_mesh": [4, 2, 1], "largest_force_eV_per_angstrom": 0.058, "relaxation_settled": true, "thickest_mixed_layer_angstrom": 0.6, "contact_atoms": 100, "contact_atoms_over_3.6_angstrom_from_the_semiconductors": 62, "structure_from_the_learned_potential": {"lattice_angstrom": [[-8.349, 0.0, 0.0], [-4.174, -12.523, 0.0], [-0.244, -2.595, 38.138]], "species": ["Cr", "Cr", "Cr", "Cr", "Cr", "Cr", "Cr", "Cr", "Cr", "Cr", "Cr", "Cr", "Cr", "Cr", "Cr", "Nb", "Nb", "Nb", "Nb", "Nb", "P", "P", "P", "Cr", "Cr", "Cr", "Nb", "Nb", "Nb", "Nb", "P", "P", "P", "In", "In", "In", "In", "In", "In", "P", "P", "P", "P", "P", "P", "In", "In", "In", "In", "In", "In", "P", "P", "P", "P", "P", "P", "In", "In", "In", "In", "In", "In", "P", "P", "P", "P", "P", "P", "In", "In", "In", "In", "In", "In", "P", "P", "P", "P", "P", "P", "In", "In", "In", "In", "In", "In", "P", "P", "P", "P", "P", "P", "In", "In", "In", "In", "In", "In", "P", "P", "P", "P", "P", "P", "In", "In", "In", "In", "In", "In", "P", "P", "P", "P", "P", "P", "In", "In", "In", "In", "In", "In", "P", "P", "P", "P", "Nb", "Nb", "Nb", "Nb", "Cr", "Cr", "Cr", "P", "P", "Cr", "Nb", "Nb", "Nb", "Nb", "Nb", "Cr", "Cr", "Cr", "Cr", "Cr", "Cr", "Cr", "Cr", "Cr", "Cr", "Cr", "Cr", "Cr", "Cr", "Cr", "Nb", "Nb", "Nb", "Nb", "Nb", "Cr", "Cr", "Cr", "Cr", "Cr", "Nb", "Nb", "Nb", "Nb", "Nb", "Cr", "Cr", "Cr", "Cr", "Cr", "Cr", "Cr", "Cr", "Cr", "Cr", "Cr", "Cr", "Cr", "Cr", "Cr", "Nb", "Nb", "Nb", "Nb", "Nb", "Cr", "Cr", "Cr", "Cr", "Cr", "Nb", "Nb", "Nb", "Nb", "Nb"], "cartesian_positions_angstrom": [[-3.504, -3.164, -15.168], [-7.703, -3.213, -15.174], [-3.519, -5.706, -15.142], [-7.676, -0.717, -15.132], [-1.457, -1.94, -15.154], [-7.722, -5.707, -15.132], [-9.806, -6.971, -15.111], [-11.864, -10.76, -15.096], [-7.688, -8.187, -15.088], [-3.535, -8.198, -15.086], [-5.591, -9.414, -15.072], [-7.663, -10.688, -15.059], [-9.754, -12.015, -15.033], [-3.503, -0.672, -15.034], [-5.628, -4.423, -15.0], [-9.844, -9.485, -13.634], [-9.796, -4.465, -13.646], [-5.6, -11.975, -13.601], [-5.6, -6.787, -13.493], [-5.562, -2.063, -13.472], [-3.947, -4.389, -13.204], [-7.302, -4.445, -13.16], [-11.241, -12.062, -13.132], [-6.805, -9.491, -13.085], [-2.76, -6.81, -13.072], [-2.717, -2.023, -13.046], [-8.381, -1.972, -12.795], [-8.386, -7.019, -12.693], [-4.16, -9.484, -12.673], [-8.411, -11.859, -12.611], [-8.443, -9.418, -11.526], [-4.21, -7.342, -11.415], [-4.211, -1.484, -11.399], [-5.923, -10.468, -10.429], [-10.141, -6.287, -10.385], [-1.72, -2.126, -10.383], [-6.592, -6.465, -10.36], [-6.652, -2.098, -10.364], [-10.866, -10.236, -10.277], [-6.283, -4.255, -8.959], [-10.494, -12.459, -8.923], [-2.068, -4.195, -8.892], [-2.034, -0.016, -8.893], [-6.261, -8.467, -8.763], [-10.411, -8.251, -8.707], [-8.326, -8.422, -7.302], [-8.33, -4.208, -7.401], [-4.184, -8.29, -7.326], [-4.199, -4.162, -7.464], [-4.186, -0.005, -7.489], [0.004, 0.037, -7.355], [-8.34, -6.277, -5.886], [-8.343, -2.098, -5.918], [-4.181, -6.198, -5.883], [-4.179, -2.08, -5.949], [-8.351, -10.515, -5.875], [-4.172, -10.409, -5.871], [-6.262, -10.436, -4.428], [-6.262, -6.262, -4.428], [-10.436, -10.436, -4.428], [-2.087, -6.262, -4.428], [-2.087, -2.087, -4.428], [-6.262, -2.087, -4.428], [-6.262, -8.349, -2.952], [-6.262, -4.174, -2.952], [-10.436, -8.349, -2.952], [-2.087, -4.174, -2.952], [-6.262, -12.524, -2.952], [-10.436, -12.524, -2.952], [0.0, 0.0, -1.476], [-4.174, -8.349, -1.476], [-4.174, 0.0, -1.476], [-8.349, -8.349, -1.476], [-8.349, -4.174, -1.476], [-4.174, -4.174, -1.476], [-4.174, -10.436, 0.0], [-4.174, -6.262, 0.0], [-8.349, -10.436, 0.0], [-8.349, -6.262, 0.0], [-8.349, -2.087, 0.0], [-4.174, -2.087, 0.0], [-6.262, -2.087, 1.476], [-10.436, -10.436, 1.476], [-2.087, -2.087, 1.476], [-6.262, -10.436, 1.476], [-6.262, -6.262, 1.476], [-2.087, -6.262, 1.476], [-10.436, -12.524, 2.952], [-10.436, -8.349, 2.952], [-6.262, -12.524, 2.952], [-6.262, -8.349, 2.952], [-6.262, -4.174, 2.952], [-2.087, -4.174, 2.952], [-4.174, -4.174, 4.428], [-4.174, 0.0, 4.428], [-8.349, -4.174, 4.428], [0.0, 0.0, 4.428], [-4.174, -8.349, 4.428], [-8.349, -8.349, 4.428], [-4.153, -2.086, 5.845], [-8.307, -10.421, 5.976], [-8.412, -2.095, 5.835], [-4.184, -10.416, 5.937], [-4.142, -6.271, 5.968], [-8.368, -6.281, 5.908], [-2.034, -6.252, 7.484], [-2.108, -2.143, 7.338], [-6.294, -6.34, 7.39], [-6.283, -2.078, 7.183], [-10.441, -10.311, 7.414], [-6.214, -10.43, 7.52], [-6.424, -4.126, 8.634], [-6.421, -0.01, 8.647], [-2.003, -0.13, 8.886], [-2.107, -4.12, 8.953], [-10.356, -8.29, 9.065], [-6.13, -8.339, 9.058], [-4.285, -0.322, 9.921], [-4.357, -4.385, 10.139], [-8.29, -3.512, 10.354], [-8.251, -0.557, 10.438], [-8.222, -8.388, 10.591], [-4.047, -7.922, 10.699], [-3.748, -10.697, 11.499], [-5.417, -2.101, 11.554], [-7.972, -5.791, 11.546], [-7.934, -10.91, 11.629], [-5.898, -4.513, 12.604], [-10.023, -12.116, 12.618], [-5.851, -9.666, 12.628], [-10.012, -6.941, 12.729], [-7.422, -2.054, 12.776], [-7.197, -7.159, 13.124], [-11.323, -9.392, 13.133], [-3.191, -4.785, 13.186], [-1.583, -1.781, 13.253], [-7.12, -12.212, 13.31], [-8.779, -4.356, 13.51], [-4.51, -7.037, 13.573], [-4.437, -12.082, 13.57], [-8.683, -9.535, 13.607], [-4.29, -2.07, 13.697], [-6.562, -3.253, 15.019], [-6.507, -0.826, 15.033], [-6.603, -5.741, 15.067], [-2.358, -3.334, 15.064], [-4.463, -9.555, 15.061], [-10.724, -10.826, 15.084], [-6.549, -10.807, 15.112], [-6.55, -8.299, 15.073], [-8.656, -12.071, 15.125], [-8.637, -7.017, 15.089], [-4.532, -4.543, 15.116], [-8.53, -2.024, 15.138], [-10.735, -8.274, 15.114], [-2.389, -5.79, 15.153], [-2.309, -0.808, 15.287], [-4.436, -12.044, 16.579], [-8.64, -9.551, 16.577], [-4.49, -7.048, 16.56], [-8.641, -4.526, 16.539], [-4.461, -2.044, 16.612], [-5.877, -4.541, 17.107], [-1.678, -2.04, 17.138], [-10.018, -12.05, 17.094], [-5.867, -9.545, 17.059], [-10.036, -7.055, 17.09], [-7.232, -2.035, 17.577], [-7.249, -12.043, 17.615], [-3.088, -9.549, 17.564], [-7.256, -7.038, 17.563], [-3.094, -4.548, 17.578], [-5.163, -3.288, 19.093], [-0.967, -0.765, 19.098], [-9.338, -10.798, 19.078], [-5.169, -8.302, 19.062], [-9.338, -5.796, 19.043], [-5.163, -5.803, 19.079], [-9.332, -3.276, 19.058], [-5.156, -0.78, 19.085], [-5.165, -10.789, 19.076], [-9.334, -8.302, 19.06], [-7.241, -4.54, 19.064], [-3.078, -2.027, 19.097], [-11.416, -12.056, 19.076], [-7.244, -9.54, 19.076], [-3.081, -7.049, 19.047], [-7.226, -2.04, 20.576], [-7.24, -12.042, 20.586], [-11.43, -9.553, 20.548], [-7.232, -7.041, 20.564], [-3.076, -4.533, 20.546], [-4.474, -7.045, 21.04], [-8.645, -4.538, 20.994], [-4.447, -2.032, 21.077], [-4.467, -12.046, 21.066], [-8.653, -9.559, 21.037], [-5.843, -4.546, 21.605], [-1.687, -2.027, 21.569], [-10.035, -12.07, 21.566], [-5.862, -9.522, 21.604], [-10.047, -7.052, 21.521]]}, "structure_relaxed_in_r2scan": {"lattice_angstrom": [[-8.349, 0.0, 0.0], [-4.174, -12.523, 0.0], [-0.272, -2.592, 38.097]], "species": ["Cr", "Cr", "Cr", "Cr", "Cr", "Cr", "Cr", "Cr", "Cr", "Cr", "Cr", "Cr", "Cr", "Cr", "Cr", "Nb", "Nb", "Nb", "Nb", "Nb", "P", "P", "P", "Cr", "Cr", "Cr", "Nb", "Nb", "Nb", "Nb", "P", "P", "P", "In", "In", "In", "In", "In", "In", "P", "P", "P", "P", "P", "P", "In", "In", "In", "In", "In", "In", "P", "P", "P", "P", "P", "P", "In", "In", "In", "In", "In", "In", "P", "P", "P", "P", "P", "P", "In", "In", "In", "In", "In", "In", "P", "P", "P", "P", "P", "P", "In", "In", "In", "In", "In", "In", "P", "P", "P", "P", "P", "P", "In", "In", "In", "In", "In", "In", "P", "P", "P", "P", "P", "P", "In", "In", "In", "In", "In", "In", "P", "P", "P", "P", "P", "P", "In", "In", "In", "In", "In", "In", "P", "P", "P", "P", "Nb", "Nb", "Nb", "Nb", "Cr", "Cr", "Cr", "P", "P", "Cr", "Nb", "Nb", "Nb", "Nb", "Nb", "Cr", "Cr", "Cr", "Cr", "Cr", "Cr", "Cr", "Cr", "Cr", "Cr", "Cr", "Cr", "Cr", "Cr", "Cr", "Nb", "Nb", "Nb", "Nb", "Nb", "Cr", "Cr", "Cr", "Cr", "Cr", "Nb", "Nb", "Nb", "Nb", "Nb", "Cr", "Cr", "Cr", "Cr", "Cr", "Cr", "Cr", "Cr", "Cr", "Cr", "Cr", "Cr", "Cr", "Cr", "Cr", "Nb", "Nb", "Nb", "Nb", "Nb", "Cr", "Cr", "Cr", "Cr", "Cr", "Nb", "Nb", "Nb", "Nb", "Nb"], "cartesian_positions_angstrom": [[-3.504, -3.163, -15.102], [-7.707, -3.192, -15.125], [-3.523, -5.702, -15.081], [-7.691, -0.722, -15.103], [-1.463, -1.935, -15.094], [-7.717, -5.708, -15.1], [-9.796, -6.97, -15.075], [-11.821, -10.757, -15.077], [-7.703, -8.2, -15.041], [-3.535, -8.212, -15.044], [-5.626, -9.426, -15.035], [-7.666, -10.69, -15.047], [-9.722, -12.013, -15.023], [-3.505, -0.662, -15.012], [-5.644, -4.415, -14.999], [-9.824, -9.472, -13.6], [-9.831, -4.468, -13.604], [-5.572, -11.971, -13.603], [-5.62, -6.703, -13.417], [-5.581, -2.07, -13.423], [-3.998, -4.376, -13.122], [-7.342, -4.46, -13.098], [-11.248, -12.075, -13.087], [-6.752, -9.437, -13.068], [-2.795, -6.873, -13.119], [-2.73, -2.042, -13.056], [-8.384, -1.98, -12.794], [-8.364, -7.016, -12.693], [-4.148, -9.486, -12.684], [-8.331, -11.837, -12.653], [-8.423, -9.414, -11.522], [-4.235, -7.376, -11.404], [-4.203, -1.414, -11.391], [-5.92, -10.453, -10.459], [-10.172, -6.312, -10.416], [-1.748, -2.117, -10.377], [-6.573, -6.423, -10.346], [-6.631, -2.111, -10.38], [-10.855, -10.295, -10.324], [-6.28, -4.241, -8.95], [-10.493, -12.476, -8.931], [-2.082, -4.216, -8.92], [-2.041, 0.012, -8.91], [-6.253, -8.456, -8.779], [-10.412, -8.299, -8.745], [-8.328, -8.419, -7.315], [-8.347, -4.21, -7.408], [-4.173, -8.296, -7.33], [-4.186, -4.167, -7.45], [-4.184, -0.0, -7.48], [0.001, 0.035, -7.362], [-8.344, -6.277, -5.893], [-8.348, -2.098, -5.924], [-4.179, -6.207, -5.886], [-4.178, -2.077, -5.95], [-8.351, -10.508, -5.881], [-4.172, -10.414, -5.876], [-6.262, -10.436, -4.428], [-6.262, -6.262, -4.428], [-10.436, -10.436, -4.428], [-2.087, -6.262, -4.428], [-2.087, -2.087, -4.428], [-6.262, -2.087, -4.428], [-6.262, -8.349, -2.952], [-6.262, -4.174, -2.952], [-10.436, -8.349, -2.952], [-2.087, -4.174, -2.952], [-6.262, -12.524, -2.952], [-10.436, -12.524, -2.952], [0.0, 0.0, -1.476], [-4.174, -8.349, -1.476], [-4.174, 0.0, -1.476], [-8.349, -8.349, -1.476], [-8.349, -4.174, -1.476], [-4.174, -4.174, -1.476], [-4.174, -10.436, 0.0], [-4.174, -6.262, 0.0], [-8.349, -10.436, 0.0], [-8.349, -6.262, 0.0], [-8.349, -2.087, 0.0], [-4.174, -2.087, 0.0], [-6.262, -2.087, 1.476], [-10.436, -10.436, 1.476], [-2.087, -2.087, 1.476], [-6.262, -10.436, 1.476], [-6.262, -6.262, 1.476], [-2.087, -6.262, 1.476], [-10.436, -12.524, 2.952], [-10.436, -8.349, 2.952], [-6.262, -12.524, 2.952], [-6.262, -8.349, 2.952], [-6.262, -4.174, 2.952], [-2.087, -4.174, 2.952], [-4.174, -4.174, 4.428], [-4.174, 0.0, 4.428], [-8.349, -4.174, 4.428], [0.0, 0.0, 4.428], [-4.174, -8.349, 4.428], [-8.349, -8.349, 4.428], [-4.16, -2.086, 5.844], [-8.311, -10.421, 5.98], [-8.423, -2.095, 5.834], [-4.199, -10.415, 5.934], [-4.147, -6.268, 5.97], [-8.35, -6.278, 5.922], [-2.032, -6.241, 7.47], [-2.12, -2.131, 7.335], [-6.281, -6.338, 7.424], [-6.292, -2.093, 7.173], [-10.455, -10.301, 7.396], [-6.219, -10.416, 7.527], [-6.377, -4.115, 8.666], [-6.459, -0.013, 8.616], [-2.034, -0.127, 8.89], [-2.101, -4.108, 8.945], [-10.361, -8.278, 9.048], [-6.136, -8.352, 9.107], [-4.335, -0.279, 9.91], [-4.316, -4.365, 10.202], [-8.294, -3.533, 10.326], [-8.279, -0.562, 10.417], [-8.261, -8.388, 10.612], [-4.02, -7.958, 10.711], [-3.73, -10.761, 11.508], [-5.449, -2.045, 11.599], [-7.952, -5.766, 11.588], [-7.919, -10.905, 11.631], [-5.875, -4.516, 12.64], [-9.98, -12.14, 12.708], [-5.839, -9.661, 12.652], [-9.988, -6.931, 12.774], [-7.478, -2.055, 12.788], [-7.133, -7.186, 13.138], [-11.313, -9.377, 13.113], [-3.198, -4.797, 13.174], [-1.592, -1.788, 13.2], [-7.094, -12.187, 13.37], [-8.793, -4.315, 13.498], [-4.482, -7.056, 13.604], [-4.419, -12.091, 13.569], [-8.667, -9.514, 13.61], [-4.224, -2.099, 13.717], [-6.524, -3.28, 15.021], [-6.497, -0.852, 15.044], [-6.579, -5.733, 15.072], [-2.325, -3.329, 15.096], [-4.451, -9.558, 15.066], [-10.718, -10.839, 15.107], [-6.529, -10.794, 15.1], [-6.534, -8.26, 15.057], [-8.634, -12.078, 15.117], [-8.629, -7.037, 15.079], [-4.501, -4.542, 15.138], [-8.485, -2.029, 15.1], [-10.729, -8.328, 15.079], [-2.355, -5.795, 15.171], [-2.287, -0.82, 15.273], [-4.426, -12.043, 16.573], [-8.617, -9.556, 16.579], [-4.458, -7.047, 16.573], [-8.634, -4.54, 16.543], [-4.437, -2.04, 16.619], [-5.846, -4.548, 17.094], [-1.656, -2.045, 17.111], [-9.998, -12.045, 17.084], [-5.856, -9.541, 17.056], [-10.028, -7.06, 17.067], [-7.215, -2.044, 17.544], [-7.224, -12.027, 17.6], [-3.074, -9.551, 17.556], [-7.243, -7.033, 17.544], [-3.075, -4.551, 17.583], [-5.163, -3.294, 19.094], [-0.965, -0.78, 19.074], [-9.342, -10.785, 19.084], [-5.173, -8.296, 19.07], [-9.332, -5.791, 19.056], [-5.163, -5.802, 19.087], [-9.325, -3.284, 19.054], [-5.158, -0.776, 19.063], [-5.168, -10.802, 19.086], [-9.341, -8.283, 19.045], [-7.236, -4.546, 19.054], [-3.079, -2.019, 19.081], [-11.423, -12.057, 19.07], [-7.241, -9.539, 19.07], [-3.086, -7.047, 19.064], [-7.243, -2.055, 20.568], [-7.266, -12.039, 20.586], [-11.457, -9.556, 20.556], [-7.26, -7.032, 20.571], [-3.092, -4.526, 20.556], [-4.487, -7.039, 21.066], [-8.665, -4.532, 21.013], [-4.467, -2.034, 21.064], [-4.482, -12.048, 21.082], [-8.669, -9.548, 21.043], [-5.865, -4.544, 21.622], [-1.693, -2.012, 21.543], [-10.059, -12.087, 21.548], [-5.882, -9.523, 21.619], [-10.064, -7.055, 21.53]]}}], "notes_on_the_results": {"notes": ["in cells 1 and 2 the two interfaces together are rich in the semiconductor's anions, as the search could choose among a face's endings and add atoms; a real contact with fewer to draw on could have another barrier", "in 1 of its 2 cells the two crystals have mixed, so the interface isn't abrupt: the barrier there is that of the mixed layer found, and not of the contact's own crystal and face, and the interface energy includes the heat of that reaction, as far as this thin cell and short search let it go", "the search could add or remove atoms at the chemical potentials given, as if from a reservoir, and the interface energy includes what that gained; had the two crystals been their only source, with pure elements left over, the same cells would give 0.36 J/m², or less if those elements reacted in turn"]}, "run_times": ["structure search with the learned potential PET-MAD, 3 runs (175 to 206 atoms): 1,111 to 1,383 s each on 16 vCPUs (AMD EPYC).", "r²SCAN relaxation in our DFT code, 2 runs (202 to 206 atoms): 274 to 421 s each on 60 vCPUs (AMD EPYC).", "r²SCAN single point in our DFT code (206 atoms): 526 s on 60 vCPUs (AMD EPYC).", "r²SCAN single point in our DFT code (202 atoms): 206 s on 60 vCPUs (Intel Xeon)."]}